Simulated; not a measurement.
{"formula": "Hf4SiC2As", "space_group": "P-6m2", "property": "electric field gradients and quadrupole couplings", "method": {"name": "r²SCAN", "program": "our DFT code", "known_error": "In our tests on 74 crystals, 83 quadrupole couplings of various elements lay typically 10% from the measured ones, and within 25% four times in five, though small ones can be far off."}, "notes": ["The gradients are for atoms at rest. Vzz is the tensor's principal value of largest size. A coupling is the size of eQVzz/h, for the isotope's tabulated quadrupole moment Q (Stone, IAEA, INDC(NDS)-0833, 2021). A site's number counts its element's sites in the structure's order.", "Spin–orbit coupling is left out, which can move the gradients at and beside Hf. In our tests it moved some heavy elements' by next to nothing, and Bi's in Bi₂Se₃ by over half."], "caution": "Some of these results are doubtful; see the notes after them.", "structure": {"cell": {"a": 3.36, "c": 12.809}, "sites": [["Hf", "2g", 0, 0, 0.3527], ["Hf", "2h", "1/3", "2/3", 0.1583], ["Si", "1a", 0, 0, 0], ["C", "2i", "2/3", "1/3", 0.256], ["As", "1d", "1/3", "2/3", 0.5]], "relaxed_in": "r²SCAN", "starting_structure": "a calculated one from the Open Quantum Materials Database"}, "values": {"sites": {"Hf1": {"Vzz_1e21_V_per_m2": -1.12, "asymmetry": 0.0, "isotope": "177Hf", "quadrupole_coupling_size_MHz": 91.0, "highest_NQR_line_MHz": 19.5}, "Hf2": {"Vzz_1e21_V_per_m2": 0.22, "asymmetry": 0.0, "isotope": "177Hf", "quadrupole_coupling_size_MHz": 17.6, "highest_NQR_line_MHz": 3.78}, "Si": {"Vzz_1e21_V_per_m2": -8.21, "asymmetry": 0.0}, "C": {"Vzz_1e21_V_per_m2": 0.11, "asymmetry": 0.0}, "As": {"Vzz_1e21_V_per_m2": -2.2, "asymmetry": 0.0, "Vzz_axis": "along c", "isotope": "75As", "quadrupole_coupling_size_MHz": 16.5, "highest_NQR_line_MHz": 8.26}}}, "ground_state": {"method": "r²SCAN", "program": "our DFT code", "energy_above_hull_meV_per_atom": 87, "magnetic_order": "none"}, "repeats": [{"of": "a calculation of field gradients", "report": ["Electric field gradients at As, by VASP in r²SCAN, for the crystal at rest. Vzz is the tensor's principal value of largest size, in 10²¹ V/m², and η its asymmetry. C_Q is the size of eQVzz/h, for ⁷⁵As, which has spin 3/2 and Q = +311 mb. Every atom is held where it was in our DFT code's calculation of the field gradients.", "As: Vzz = −2.16 along c and η = 0, so ⁷⁵As has C_Q = 16.3 MHz and its NQR line at 8.13 MHz.", "Vzz at other sites: Hf1 −0.78, Hf2 +0.40, Si −8.28, C +0.13.", "Spin–orbit coupling is left out, which can move the gradients at and beside Hf.", "In our tests in r²SCAN, gradients of over 10²¹ V/m² differed between the two codes by 2.5% in the median, and by 14% or more at one site in ten.", "The number of sites follows from the structure, which the repeat holds, so it isn't checked."]}], "notes_on_the_results": {"notes": ["By Löwdin's projections, As's p orbital along the axis of Vzz holds 1.32 electrons, and the two across it 1.25 each on average. These counts move charge from anions to cations, so they compare only between sites with like neighbours, and to about 0.03 electron. In our tests an imbalance of under 0.2 electron followed the gradient poorly.", "At Hf1, Hf2, Si and C, a coarser mesh of k-points may change the gradient by up to a quarter, or by 0.04 × 10²¹ V/m² where it is small."]}, "run_times": {"this_property": ["Our DFT code, r²SCAN single point with electric field gradients (8 atoms, 4,032 k-points): 26 s on 16 vCPUs (AMD EPYC).", "Our DFT code, r²SCAN single point with electric field gradients (8 atoms, 1,805 k-points): 42 s on 4 vCPUs (AMD EPYC).", "Our DFT code, r²SCAN single point (8 atoms, 900 k-points): 40 s on 4 vCPUs (AMD EPYC).", "Together these used 12 vCPU-minutes."]}}